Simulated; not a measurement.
{"title": "Ligand exchange on a hydrogen-ended face, on Si(111), with one H on each top Si atom: ZrCp(NMe₂)₃ binds at Si–H and loses NMe₂ as HNMe₂", "sort": "ligand exchange on a hydrogen-ended face", "process": "Steps of this sort occur in a precursor's half-cycle of atomic layer deposition. These molecules and this surface are one of many combinations that were calculated for comparison, and need not be a working process.", "equation": "Si–H* + ZrCp(NMe₂)₃ → Si–Zr(C₅H₅)(NMe₂)₂* + HNMe₂", "notation": "A star marks what is bound to the surface. Cp is cyclopentadienyl and NMe₂ is dimethylamido.", "surface": "Si(111), with one H on each top Si atom", "molecules": ["ZrCp(NMe₂)₃, (cyclopentadienyl)tris(dimethylamido)zirconium", "HNMe₂, dimethylamine"], "series": [{"series": "on several surfaces: ZrCp(NMe₂)₃ binds at X–H and loses NMe₂ as HNMe₂", "what_changes": "the surface", "here": "Si(111), with one H on each top Si atom"}, {"series": "on Si(111), with one H on each top Si atom: a precursor of Zr binds at Si–H and loses NMe₂ as HNMe₂", "what_changes": "the rest of the precursor", "here": "ZrCp(NMe₂)₃"}], "method": {"slab": "The slab was cut from the bulk crystal, with 3 bilayers and an H-capped back. The lowest bilayer and its H are held. The cell has r²SCAN+rVV10's own lattice constants. For this record DFT relaxed all but the 27 held atoms of the slab's 72 (Si₅₄H₁₈), in a periodic cell of 11.53 by 11.53 Å at 120° (1.15 nm²) that is 30 Å high. Any DFT that went into making the slab beforehand, as for its lattice constants, was done in our DFT code, another plane-wave PAW code.", "dft": "Plane-wave PAW DFT in VASP 6.6.1, with a cutoff of 500 eV, a 2×2 mesh of k-points shifted from Γ by 0.5 and 0.5 of a step, Gaussian smearing of 0.01 eV and a dipole correction. Each gas is one molecule in a box, at the same cutoff. The PAW datasets are VASP's C_GW_new, H_GW, N_GW_new, Si and Zr_sv_GW, whose projectors are applied in real space on slabs. Structures were converged on r²SCAN+rVV10's own forces, to 0.03 eV/Å unless a doubt says otherwise, by our optimiser, in which a learned potential only chooses the next point. Each energy is then a single point from a fresh start, with its total moment held at a whole number. Where a closed shell on a slab had orbitals that polarise easily, or a narrow gap, a start with opposed moments was tried too, and a triplet if that won, if the gap was narrow or, in r²SCAN+rVV10, if one atom had filled and empty levels close together. A molecule with a small gap was tried at other total moments. Other methods began from r²SCAN+rVV10's moments, and on a slab kept an open shell's total. The lowest state is given, and that search can miss a lower one. The values in HSE06-D3(BJ), rev-vdW-DF2 and RPBE are such single points on r²SCAN+rVV10's structures, and not those methods' own minima or saddles. RPBE has no dispersion term, so can put a state that dispersion binds, as it does a large adsorbed molecule, far too high. Short launches in RPBE start each run, seed its spins, and print the charges of r²SCAN+rVV10's orbitals, which they then hold still. Their energies and forces, of which VASP can warn, aren't used.", "search": "Paths were searched with the potential PET-MAD (PET-MAD-S 1.6, learned from r²SCAN without spin), with D3(BJ) added. From 2 choices of reacting atoms it relaxed 336 poses with the bonds half made, tried to climb from 48 of them to saddles, and drove the bonds from 30 other starts, and found 29 paths, repeats included. A second learned potential made 112 further searches for saddles and relaxed 200 poses of the adsorbed gas. 4 of the lowest paths were then tried in DFT. A path, or another reaction altogether, may exist."}, "known_errors": ["This sort of step hasn't been checked against measurements. Where 17 of our saddles' energies from the gas were set against experiments, mostly for small molecules on silicon and metals, r²SCAN+rVV10 was off by 0.38 eV on average (70% of their mean size), and too low in 16. On the same structures the error was 0.30 eV (55%) in rev-vdW-DF2, 0.28 eV (51%) in RPBE. These checks, and any counts of repeated searches, are from calculations in our DFT code, another code. On our DFT code's structures for 81 cases, VASP's barriers and energies differed from that code's by a mean 0.016 eV in r²SCAN+rVV10 (1.4% of their mean size), by 0.009 eV or less in HSE06-D3(BJ) and RPBE (under 1%), and by 0.031 eV in rev-vdW-DF2 (3%). In the 38 quickest of 64 cases that were repeated whole, r²SCAN+rVV10's values differed by a median 0.013 eV (1%). But three of those searches ended with another path or site, and had values up to fourfold, or 1.5 eV, apart.", "In 97 random steps of this kind, searched with one potential, a second search with twice the tries found a path more than 0.1 eV lower, or one with no barrier, in 16, where barriers averaged 0.9 eV. Three slower ones hadn't ended, and neither search can find a mechanism that wasn't among its routes.", "In our DFT code, a finer k-mesh moved barriers and reaction energies by under 0.01 eV on average (under 1%), and by 0.17 eV at most.", "Energies are electronic ones, extrapolated to no smearing, with no zero-point, thermal or entropy terms and no spin–orbit coupling. They hold for this slab and coverage, and the slab's size wasn't varied for this case."], "reacting_bonds": {"where_the_product's_search_began": "at a SiH bonded to three Si, with that group's own hydrogen", "bonds_to_form": ["H67–N85", "Zr73–Si49"], "bonds_to_break": ["Si49–H67"], "bonds_free_to_break_or_stay": ["Zr73–N85"]}, "outcome": "No path for this step was found, so the barrier is unknown. One search ended thus: “What stays took another site.” The product is the lowest that a separate search with the potential found, relaxed by DFT.", "values": [{"quantity": "barrier", "definition": "No path was found.", "eV": null}, {"quantity": "adsorption energy", "definition": "The energy of the adsorbed complex less that of the reactants apart. It's negative where the gas binds, before it reacts. Only places near the reacting sites were searched.", "eV": {"r²SCAN+rVV10": -0.6, "HSE06-D3(BJ)": -0.74, "rev-vdW-DF2": -0.62, "RPBE": 0.44}, "agreement": "The slab's 3 methods with dispersion agree on the sign, and span 0.14 eV, or 23% of r²SCAN+rVV10's value. RPBE, without dispersion, has the opposite sign to r²SCAN+rVV10."}, {"quantity": "reaction energy", "definition": "The energy of the products apart less that of the reactants apart. It's negative where the step releases energy.", "eV": {"r²SCAN+rVV10": -0.09, "HSE06-D3(BJ)": -0.41, "rev-vdW-DF2": -0.14, "RPBE": 0.8}, "agreement": "The slab's 3 methods with dispersion agree on the sign, and span 0.32 eV. RPBE, without dispersion, has the opposite sign to r²SCAN+rVV10."}], "notes": ["HSE06-D3(BJ)'s exact exchange is on VASP's coarser grid (PRECFOCK = Fast). "], "states": {"about": "All of these are r²SCAN+rVV10's, unless a key names another method. An atom's number is its place in the cell, and a bonded neighbour is any atom within about 1.3 times the sum of the covalent radii, which at a saddle can be a mere contact. Energies count from the surface before the step, with any arriving gas far away. Stiff vibrations are the harmonic ones above 1300 cm⁻¹, of the atoms around the reacting bonds alone. A slab's gap and edges are those of the whole thin slab at its k-points, surface states and underside included, so they aren't the material's own. Those points omit Γ, so they can overstate even the slab's gap, and serve only to compare states. Where a molecule has no bound empty level, its LUMO is a state of its box. The dipole is the whole cell's, and is positive where its positive end is on top. Bader's charges are left out where their basins were doubtful, and on a slab with covalent bonds between like atoms, where their signs can mislead. Hirshfeld's are on another scale, and are usually several times smaller. ", "in_order": [{"state": "the surface before the step", "is": "a minimum", "lengths_Å": {"Si49–H67": 1.5}, "stiff_vibrations_per_cm": [2141], "bonded_neighbours_Å": {"Si49": "H67 1.50, Si40 2.35, Si37 2.35, Si39 2.35", "H67": "Si49 1.50"}, "hirshfeld_charges_e": {"Si49": 0.06, "H67": -0.07}, "gap_eV": {"r²SCAN+rVV10": 1.43, "HSE06-D3(BJ)": 1.85}, "band_edges_from_the_vacuum_eV": {"r²SCAN+rVV10": {"highest_filled": -5.05, "lowest_empty": -3.62}, "HSE06-D3(BJ)": {"highest_filled": -5.28, "lowest_empty": -3.43}}, "dipole_e_Å": 0.0}, {"state": "the arriving gas", "is": "a molecule of ZrC₁₁H₂₃N₃", "lengths_Å": {"Zr73–N85": 2.06}, "bonded_neighbours_Å": {"Zr73": "N85 2.06, N103 2.06, N94 2.07, C77 2.54, C78 2.56, C76 2.57, C75 2.59, C74 2.59", "N85": "C86 1.44, C84 1.46, Zr73 2.06"}, "hirshfeld_charges_e": {"N85": -0.26}, "homo_lumo_gap_eV": {"r²SCAN+rVV10": 3.53, "HSE06-D3(BJ)": 4.4}}, {"state": "the adsorbed complex", "is": "a minimum off the path, the lowest that was found with the gas whole, which may lie at another site", "energy_eV": -0.6, "lengths_Å": {"Zr73–N85": 2.09, "H79–H70": 2.26, "H92–H70": 2.29}, "bonded_neighbours_Å": {"H70": "Si52 1.49", "Zr73": "N103 2.07, N94 2.07, N85 2.09, C76 2.52, C77 2.54, C75 2.55, C78 2.59, C74 2.59", "H79": "C74 1.08", "N85": "C86 1.45, C84 1.46, Zr73 2.09", "H92": "C86 1.09"}, "hirshfeld_charges_e": {"H70": -0.06, "H79": 0.04, "N85": -0.26, "H92": 0.03}, "gap_eV": {"r²SCAN+rVV10": 1.19, "HSE06-D3(BJ)": 1.85}, "dipole_e_Å": 0.11}, {"state": "the surface after the step", "is": "a minimum", "lengths_Å": {"Zr73–Si49": 2.92}, "bonded_neighbours_Å": {"Si49": "Si39 2.37, Si40 2.38, Si37 2.38, Zr73 2.92", "Zr73": "N94 2.02, N103 2.06, C75 2.50, C74 2.51, C76 2.52, C78 2.55, C77 2.56, C95 2.71, Si49 2.92"}, "hirshfeld_charges_e": {"Si49": -0.13}, "gap_eV": {"r²SCAN+rVV10": 1.42, "HSE06-D3(BJ)": 1.84}, "band_edges_from_the_vacuum_eV": {"r²SCAN+rVV10": {"highest_filled": -3.96, "lowest_empty": -2.54}, "HSE06-D3(BJ)": {"highest_filled": -4.22, "lowest_empty": -2.38}}, "dipole_e_Å": 0.7}, {"state": "the leaving gas", "is": "a molecule of C₂H₇N", "lengths_Å": {"H67–N85": 1.01}, "bonded_neighbours_Å": {"H67": "N85 1.01", "N85": "H67 1.01, C86 1.45, C84 1.45"}, "hirshfeld_charges_e": {"H67": 0.1, "N85": -0.17}, "homo_lumo_gap_eV": {"r²SCAN+rVV10": 5.13, "HSE06-D3(BJ)": 5.61}}]}, "structures": {"about": "Positions in Å of the reacting groups and the atoms that hold them, with the vacuum along +z. The slab is periodic in its plane, so two bonded atoms may be printed a cell apart. The minima and saddles are r²SCAN+rVV10's.", "the surface before the step": "Si37 5.77 5.55 13.76; Si39 7.69 2.22 13.76; Si40 9.61 5.55 13.76; Si49 7.69 4.44 14.52; H67 7.69 4.44 16.02", "the surface after the step": "Si37 5.83 5.51 13.84; Si39 7.69 2.28 13.83; Si40 9.55 5.53 13.85; Si49 7.70 4.42 14.84; Zr73 7.83 4.49 17.75; C74 6.23 2.60 18.15; C75 6.47 3.19 19.41; C76 7.83 2.94 19.75; C77 8.41 2.18 18.70; C78 7.42 1.97 17.72; H79 5.29 2.61 17.61; H80 5.77 3.75 20.00; H81 8.33 3.29 20.64; H82 9.43 1.84 18.65; H83 7.56 1.42 16.80; C93 10.82 4.45 19.17; N94 9.71 4.88 18.36; C95 9.97 6.14 17.69; H96 11.72 4.28 18.55; H97 11.08 5.21 19.92; H98 10.58 3.52 19.68; H99 10.16 6.96 18.40; H100 10.81 6.08 16.99; H101 9.10 6.45 17.09; C102 7.02 7.35 18.90; N103 6.67 6.11 18.24; C104 5.22 5.98 18.16; H105 6.55 7.41 19.90; H106 6.67 8.22 18.32; H107 8.10 7.44 19.04; H108 4.76 5.98 19.17; H109 4.78 6.80 17.59; H110 4.94 5.05 17.66"}, "run_times": ["search for the step's paths with the learned potential PET-MAD and D3(BJ), 2 runs (110 atoms): 10,463 to 12,880 s each on 16 vCPUs (AMD EPYC).", "first guesses at the step's saddles with the learned potential PET-MAD and D3(BJ), 2 runs (110 atoms): 458 to 629 s each on 16 vCPUs (AMD EPYC, Intel Xeon).", "searches for saddles and their ends with a learned potential, and not DFT, 4 runs (110 atoms): 18 to 247 s each on one shared H100.", "relaxations with a learned potential, and not DFT, 3 runs (100 to 110 atoms): 12 to 29 s each on one shared H100.", "checks of the proposed structures with the learned potential PET-MAD and D3(BJ), 3 runs (110 atoms): 37 to 126 s each on 8 vCPUs (AMD EPYC, Intel Xeon).", "r²SCAN+rVV10 relaxation in VASP, with the learned potential PET-MAD choosing the steps, 13 runs (72 to 110 atoms): 316 to 1,348 s each on 32 vCPUs (AMD EPYC, Intel Xeon).", "r²SCAN+rVV10 single point in VASP, after a rough start in RPBE, 13 runs (72 to 110 atoms): 211 to 1,530 s each on 32 vCPUs (AMD EPYC, Intel Xeon).", "r²SCAN+rVV10 relaxation of a molecule in VASP, with the learned potential PET-MAD choosing the steps, 3 runs (10 to 38 atoms): 133 to 7,371 s each on 8 vCPUs (AMD EPYC).", "r²SCAN+rVV10 single point of a molecule in VASP, after a rough start in RPBE, 3 runs (10 to 38 atoms): 127 to 774 s each on 8 vCPUs (AMD EPYC).", "r²SCAN+rVV10 search for saddles and their ends in VASP, with the learned potential PET-MAD choosing the steps, 2 runs (110 atoms): 43,591 to 86,621 s each on 32 vCPUs (AMD EPYC).", "search for the lowest product with the learned potential PET-MAD and D3(BJ) (110 atoms): 600 s on 16 vCPUs (AMD EPYC).", "rev-vdW-DF2 single point of a molecule in VASP, after a rough start in RPBE, 2 runs (10 to 38 atoms): 59 to 1,872 s each on 8 vCPUs (AMD EPYC, Intel Xeon).", "RPBE single point of a molecule in VASP, after a rough start in RPBE, 2 runs (10 to 38 atoms): 37 to 665 s each on 8 vCPUs (AMD EPYC).", "HSE06-D3(BJ) single point of a molecule in VASP, after a rough start in RPBE, 2 runs (10 to 38 atoms): 42 to 279 s each on 8 vCPUs (AMD EPYC).", "rev-vdW-DF2 single point in VASP, after a rough start in RPBE, 4 runs (72 to 110 atoms): 183 to 1,072 s each on 16 vCPUs (AMD EPYC, Intel Xeon).", "RPBE single point in VASP, after a rough start in RPBE, 4 runs (72 to 110 atoms): 161 to 550 s each on 16 vCPUs (AMD EPYC).", "HSE06-D3(BJ) single point in VASP, after a rough start in RPBE, 4 runs (72 to 110 atoms): 1,538 to 5,242 s each on 32 vCPUs (AMD EPYC).", "r²SCAN+rVV10 force constants by finite differences in VASP, 4 runs (72 to 110 atoms): 2,839 to 16,658 s each on 32 vCPUs (AMD EPYC).", "r²SCAN+rVV10 force constants by finite differences in VASP, 2 runs (10 to 38 atoms): 1,768 to 6,520 s each on 8 vCPUs (AMD EPYC, Intel Xeon)."]}